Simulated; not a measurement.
{"formula": "Cs3TlPu2Cl9", "space_group": "C2/m", "property": "magnetic ordering temperature, exchange couplings and magnons", "method": {"name": "r²SCAN linear response, with a classical Monte Carlo", "program": "The DFT code and UppASD 6.0.2", "known_error": "Our tests had too few crystals with such spins to give its error, but a weak ferromagnet's temperature can be over ten times too high."}, "notes": ["These values belong to the calculated collinear order, which may well not be the real one, and another order would have others.", "The spins are turned slightly, with all the electrons free to relax, and the energy is mapped on E = −Σ J e·e over pairs of unit vectors, so a positive J favours parallel spins.", "The response is on a k-mesh of 180 points, with 162 empty bands and a smearing of 0.1 eV.", "The response leaves out the U with which the crystal was relaxed.", "The Curie–Weiss temperature is much rougher than an ordering temperature, and can have the wrong sign where couplings compete.", "The remaining notes are on the crystal's structure and ground state.", "The ground state's moments on plutonium are the spins alone, without the orbital moments that spin–orbit coupling brings. The real moments on plutonium, and their order, may be quite different, and in many such metals they vanish.", "An order of f orbitals can distort a crystal far more here than it really does.", "r²SCAN+U can choose the wrong magnetic order, or give one to a crystal that really has none."], "caution": "Some of these results are doubtful; see the notes after them.", "structure": {"cell": {"a": 13.536, "b": 7.928, "c": 10.356, "beta": 91.75}, "sites": [["Cs", "2a", 0, 0, 0], ["Cs", "4i", 0.3241, 0, 0.6844], ["Tl", "2c", 0, 0, 0.5], ["Pu", "4i", 0.3393, 0, 0.165], ["Cl", "2b", 0, 0.5, 0], ["Cl", "4e", 0.25, 0.25, 0], ["Cl", "4i", 0.2046, 0, 0.3589], ["Cl", "8j", 0.0562, 0.2468, 0.7173]], "relaxed_in": "r²SCAN+U (U = 1 eV on Pu)", "starting_structure": "a calculated one from the Alexandria database"}, "values": {"curie_temperature_K": null}, "ground_state": {"method": "r²SCAN+U", "program": "dft", "energy_above_hull_meV_per_atom": 56, "magnetic_order": "ferromagnetic", "kind_of_order_is_decided_in_this_method": false}, "notes_on_the_results": {"notes": ["Because of the f moments of Pu, none of the figures below is given as a value.", "An oxide or a halide without a gap is often a false metal, whose couplings can be far from the real crystal's.", "In this calculation it is a metal. Its spins are Pu 5.49 μB, with what they induce around them. Spin–orbit coupling is left out, and the functional describes the f moments of Pu badly, so what follows may be far from the truth.", "The chief couplings in meV, each with the first atom's number of such neighbours: Pu–Pu +9.0 (1 at 5.61 Å), +3.6 (2 at 5.72 Å), +0.10 (2 at 7.93 Å), +0.03 (1 at 8.08 Å).", "All of one atom's couplings add up to: Pu +16.7 meV. The model fades them out between 7 and 14 Å, and each sum is of the faded ones, though the chief couplings are given whole.", "In the model this order is stable against every small turn, so no spiral, canting or other order lies lower.", "In a classical Monte Carlo (UppASD) it orders at 25 K, against 65 K in mean field. The Curie–Weiss temperature is +65 K.", "Magnons, by UppASD's linear spin-wave theory without anisotropy: their band is 12 meV wide, and the stiffness D of ħω = Dq² is 11 meV Å², the geometric mean of three principal values that run from 1.6 to 35. That is an exchange stiffness A of 0.09 pJ/m. The higher magnons would be broadened by the electrons' spin flips.", "The remaining notes are on the crystal's structure and ground state.", "The crystal's relaxation moved far from the starting structure.", "The crystal's relaxation began in space group P-3m1 with 15 atoms in the primitive cell, and didn't keep that symmetry.", "The magnetic order is undecided, since the lowest states are too close to rank with confidence.", "The ground state's Fermi level lies about 0.1 eV above a gap of about 0.9 eV, with 1 electron between them for every 15 atoms, and about 0.2 eV below a gap of about 0.6 eV, with 1 hole between them for every 15 atoms.", "The crystal comes out as a metal with its U, which suits insulators: a U favours moments, and an order of charges or orbitals that would open a gap can be missed."]}, "run_times": {"this_property": ["r²SCAN single point (15 atoms, 36 k-points, spin-polarised, light settings): 12 s on 16 vCPUs (AMD EPYC).", "r²SCAN single point with exchange couplings (15 atoms, 180 k-points, spin-polarised): 20 min on 32 vCPUs (Intel Xeon).", "UppASD, classical Heisenberg Monte Carlo temperature scan with the model's ground state and spin waves (2 spins and 46 couplings per cell, supercells of some thousands of spins): 24 s on 16 vCPUs (AMD EPYC).", "Together these used 11 vCPU-hours."]}}